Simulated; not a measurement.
{"formula": "BF3", "space_group": "P2_1/c", "property": "spin–orbit splittings at the band edges", "method": {"name": "r²SCAN with spin–orbit coupling", "program": "dft", "known_error": "In our tests on 11 semiconductors with no atom heavier than tellurium, r²SCAN's split-off energies were typically 5% under the measured ones (in Carrier and Wei, arXiv:cond-mat/0403409), while its gaps are usually too narrow, and its spin splittings have had only one test against measurement (Sakano et al., arXiv:1205.3005)."}, "notes": ["The bands, and so the gap, were made self-consistent with spin–orbit coupling, with no atom moved.", "The crystal has an inversion, which with time reversal keeps every level twofold, so no band's spins are split.", "Coordinates of k are in the reciprocal axes of the conventional cell.", "The remaining notes are on the crystal's structure and ground state.", "In a crystal of molecules, the gap in r²SCAN+rVV10 was typically 35 to 45% narrower than by G₀W₀ in our tests."], "caution": "The crystal's structure or ground state is in some doubt; see the notes after the results.", "values": {"r²SCAN_gap_without_the_coupling_eV": 9.45, "r²SCAN_gap_with_the_coupling_eV": 9.45, "valence_top_at": "near k = (0.46, 0, −0.46)", "conduction_bottom_at": "Γ", "valence_spin_splitting_meV": 0, "valence_spin_splitting_coefficient_α_eV_Å": 0, "conduction_spin_splitting_meV": 0, "conduction_spin_splitting_coefficient_α_eV_Å": 0}, "structure": {"cell": {"a": 4.441, "b": 13.515, "c": 6.96, "beta": 106.91}, "sites": [["B", "4e", -0.0015, 0.1155, 0.2371], ["B", "4e", 0.3516, 0.6356, 0.7837], ["F", "4e", 0.0575, 0.1178, 0.0621], ["F", "4e", 0.2657, 0.578, 0.2483], ["F", "4e", 0.2074, 0.1516, 0.3971], ["F", "4e", 0.2288, 0.7165, 0.8364], ["F", "4e", 0.2577, 0.549, 0.8315], ["F", "4e", 0.4382, 0.1419, 0.8137]], "relaxed_in": "r²SCAN+rVV10", "starting_structure": "a measured one from the Crystallography Open Database"}, "ground_state": {"method": "r²SCAN+rVV10", "program": "dft", "energy_above_hull_meV_per_atom": 0, "magnetic_order": "none"}, "notes_on_the_results": {"notes": ["Without the coupling, neither edge is a threefold level that lies clear of the other bands, so no split-off energy is given.", "The remaining notes are on the crystal's structure and ground state.", "The crystal's relaxation moved far from the starting structure.", "Its volume ends 16% smaller and its cell's a ends 7% shorter than in the measured structure from which it began. The calculation leaves out thermal and zero-point expansion."]}, "run_times": {"this_property": ["r²SCAN single point (32 atoms, 24 k-points): 15 s on 4 vCPUs (AMD EPYC).", "r²SCAN single point (32 atoms, 96 k-points): 11 s on 16 vCPUs (AMD EPYC).", "r²SCAN single point with band energies, 3 runs (32 atoms, 24 k-points): from 7 s (bands at 10 k-points) to 14 s (bands at 78 k-points) on 16 vCPUs (AMD EPYC), summing to 29 s.", "r²SCAN+SOC single point with band energies (32 atoms, 24 k-points, with a search for the band edges over many further k-points): 18 s on 16 vCPUs (AMD EPYC).", "Together these used 16 vCPU-minutes."]}}